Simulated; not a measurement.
{"formula": "AgAuF4", "space_group": "I4/mcm", "property": "band gap", "method": {"name": "HSE06, without phonons or spin–orbit coupling, but for the values that name the coupling", "program": "dft", "known_error": "In our one test on a compound with trivalent Cu, Ag or Au, the mixed-valent AgO, HSE06's gap was a few tenths of an eV narrower than the measured one, though it often overstates other metals' gaps between d levels."}, "notes": ["If this gap lies between the filled and the empty d levels of Ag and Au, excitations within that shell can absorb light far below it.", "The change that spin–orbit coupling makes to the gap is from HSE06 made self-consistent with it.", "Coordinates of k are in the reciprocal axes of the conventional cell."], "values": {"band_gap_eV": 2.67, "gap_type": "indirect", "valence_top_at": "zone-boundary point k = (0.5, 0.5, 0)", "conduction_bottom_at": "Γ", "least_direct_gap_eV": 2.76, "least_direct_gap_at": "Γ", "band_gap_with_spin_orbit_eV": 2.66, "gap_type_with_spin_orbit": "direct, or nearly so", "least_direct_gap_with_spin_orbit_eV": 2.66}, "structure": {"cell": {"a": 5.731, "c": 10.746}, "sites": [["Ag", "4a", 0, 0, 0.25], ["Au", "4d", 0, 0.5, 0], ["F", "16l", 0.1709, 0.6709, 0.1277]], "relaxed_in": "r²SCAN", "starting_structure": "a measured one from the Crystallography Open Database"}, "ground_state": {"method": "r²SCAN", "program": "dft", "energy_above_hull_meV_per_atom": 0, "band_gap_eV": 1.28, "band_gap_with_spin_orbit_eV": 1.25, "magnetic_order": "none"}, "notes_on_the_results": {"notes": ["In hindsight, the test on AgO probably shows no error of HSE06's."]}, "run_times": {"this_property": ["HSE06 single point with band energies, 2 runs (12 atoms, bands at 1 k-point): 17 s (3×3×3 k-mesh) and 35 s (5×5×5 k-mesh) on 16 vCPUs (AMD EPYC).", "HSE06+SOC single point with band energies (12 atoms, 3×3×3 k-mesh, bands at 1 k-point): 49 s on 16 vCPUs (AMD EPYC).", "Together these used 27 vCPU-minutes."]}}